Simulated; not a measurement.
{"formula": "Hf2PdAg3", "space_group": "P4mm", "property": "orbital make-up of the electronic states", "method": {"name": "r²SCAN, with Löwdin's projections of the states", "program": "our DFT code", "known_error": "In our tests on 61 crystals, our DFT code and VASP agreed within 0.05 eV on a centre and 1 point on a share nine times in ten, but another choice of orbitals often changes a share by 10 to 60% of itself, and typically moves a centre by 0.1 eV, or by 0.3 for an early metal's d and 0.7 for a metal's p."}, "notes": ["Our DFT code projects the states on free atoms' orbitals, made orthogonal by Löwdin's method, and our own script averages over energy, so counts and shares are approximate.", "A shell's centre is the mean energy of the middle 80% of its filled states, over all its element's atoms, and its marks are the means around their 10% and 90% points. Its count includes its share of the bonds, so a formally empty shell has one too.", "Energies are from the Fermi level, and states are counted down to −12 eV, or −17 for Hf 5d. A shell may have gaps between its marks, so its centre is a mean and needn't be a level. Weight in a distant band can pull a mark far out, and the centre too.", "Densities of states are of both spins, and are converged to about 5%, except beside narrow peaks and in dips. Those at the Fermi level are averaged over about 0.1 eV, so beside a steep edge they take in its tail.", "The rest of the states lies in shells that aren't named, such as most elements' outer s, or in no orbital, as between the atoms. Most metals' empty p shells aren't projected on, so their neighbours' counts and shares take in part of that weight.", "These states are calculated without spin–orbit coupling, which would split Hf 5d.", "The remaining notes are on the crystal's structure and ground state.", "r²SCAN can give a metal moments that are too large, or that the real one lacks, and can choose the wrong order."], "caution": "The crystal's structure or ground state is in some doubt; see the notes after the results.", "structure": {"cell": {"a": 3.496, "c": 8.822}, "sites": [["Hf", "1a", 0, 0, 0], ["Hf", "1b", 0.5, 0.5, 0.4841], ["Pd", "1a", 0, 0, 0.3344], ["Ag", "1a", 0, 0, 0.6636], ["Ag", "1b", 0.5, 0.5, 0.1655], ["Ag", "1b", 0.5, 0.5, 0.824]], "relaxed_in": "r²SCAN", "starting_structure": "a calculated one from the Open Quantum Materials Database"}, "values": {"filled_shells": {"Hf 5d": {"electrons_per_atom": 3.1, "centre_eV": -2.61, "lower_mark_eV": -6.1, "upper_mark_eV": -0.4}, "Pd 4d": {"electrons_per_atom": 9.2, "centre_eV": -3.63, "lower_mark_eV": -5.3, "upper_mark_eV": -2.5}, "Ag 4d": {"electrons_per_atom": 9.7, "centre_eV": -5.65, "lower_mark_eV": -6.5, "upper_mark_eV": -4.3}}, "states_at_the_fermi_level_per_eV_per_atom": 0.26, "mean_states_per_eV_per_atom_in_ranges_from_the_fermi_level": {"−1.5 to 0 eV": 0.44, "−0.3 to 0 eV": 0.43, "0 to 0.3 eV": 0.23, "0 to 1.5 eV": 0.59}, "shares_at_the_fermi_level_percent": {"Hf 5d": 62, "Pd 4d": 6, "Ag 4d": 5, "the rest": 27}, "states_at_the_fermi_level_per_eV_per_atom_of_its_element": {"Hf 5d": 0.49, "Pd 4d": 0.09, "Ag 4d": 0.025}}, "ground_state": {"method": "r²SCAN", "program": "our DFT code", "energy_above_hull_meV_per_atom": 40, "magnetic_order": "antiferromagnetic", "kind_of_order_is_decided_in_this_method": false}, "notes_on_the_results": {"notes": ["Within 1.5 eV of the Fermi level the density of states, per eV and atom and averaged over about 0.1 eV, is highest (1.21) at +1.40 eV. Within 1.5 eV of the Fermi level it is lowest (0.21) at +0.10 eV.", "The remaining notes are on the crystal's structure and ground state.", "The magnetic order is undecided, since the lowest states are too close to rank with confidence."]}, "run_times": {"this_property": ["Our DFT code, r²SCAN single point with density of states (12 atoms, 300 k-points, 1,444-point k-mesh for the density of states, spin-polarised): 2.2 min on 16 vCPUs (AMD EPYC)."]}}